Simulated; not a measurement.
{"formula": "Mg30NiAlO32", "space_group": "P4/mmm", "property": "relaxed structure and formation energy", "method": {"name": "r²SCAN+U (U = 2.4 eV on Ni)", "program": "dft", "known_error": "On oxides and halides with a U in our tests, it missed measured formation enthalpies by 0.03 eV per atom and volumes by 1% on average. Its competing phases and elements may have used any of our builds. Put on one zero, their energies agreed within 0.13 meV per atom in nine of ten, but about one magnetic run in fifty ended in another state."}, "notes": ["A learned potential took the relaxation's first steps, and DFT finished it. No distortion of lower symmetry was looked for, except any that an order of spins or orbitals brings, so the crystal may be unstable against one.", "The hull is built from a list of measured and predicted phases of these elements, in the same method. Most of those were relaxed by a learned potential and then loosely by DFT, which in a few left the potential's cell as it was.", "The energies of the metals with a U, and of O₂, F₂ and Cl₂, each have a shift that is fitted to measured formation enthalpies.", "A label such as Mg1 counts that element's sites, in the structure's order.", "The formation energy is relative to hcp Mg, Ni's fitted energy, fcc Al and O₂'s fitted energy.", "In our tests on oxides, the gap in r²SCAN with a U missed measured ones by 0.5 eV on average, and was about as often too wide as too narrow.", "r²SCAN+U can choose the wrong magnetic order, or give one to a crystal that really has none."], "caution": "Some of these results are doubtful; see the notes after them.", "structure": {"cell": {"a": 8.374, "c": 8.466}, "sites": [["Mg", "1a", 0, 0, 0], ["Mg", "1b", 0, 0, 0.5], ["Mg", "2e", 0, 0.5, 0.5], ["Mg", "2f", 0, 0.5, 0], ["Mg", "4j", 0.252, 0.252, 0], ["Mg", "4k", 0.2499, 0.2499, 0.5], ["Mg", "8s", 0.2505, 0, 0.249], ["Mg", "8t", 0.2528, 0.5, 0.2472], ["Ni", "1c", 0.5, 0.5, 0], ["Al", "1d", 0.5, 0.5, 0.5], ["O", "2g", 0, 0, 0.251], ["O", "2h", 0.5, 0.5, 0.2852], ["O", "4i", 0, 0.5, 0.2528], ["O", "4l", 0.2496, 0, 0], ["O", "4m", 0.2513, 0, 0.5], ["O", "4n", 0.2443, 0.5, 0], ["O", "4o", 0.2591, 0.5, 0.5], ["O", "8r", 0.2506, 0.2506, 0.2503]], "relaxed_in": "r²SCAN+U (U = 2.4 eV on Ni)", "before_relaxation": {"source": "a calculated one from the Materials Project", "space_group": "P4/mmm", "cell": {"a": 8.473, "c": 8.556}, "sites": [["Mg", "1a", 0, 0, 0], ["Mg", "1b", 0, 0, 0.5], ["Mg", "2e", 0, 0.5, 0.5], ["Mg", "2f", 0, 0.5, 0], ["Mg", "4j", 0.2521, 0.2521, 0], ["Mg", "4k", 0.2499, 0.2499, 0.5], ["Mg", "8s", 0.2506, 0, 0.2489], ["Mg", "8t", 0.2525, 0.5, 0.247], ["Ni", "1c", 0.5, 0.5, 0], ["Al", "1d", 0.5, 0.5, 0.5], ["O", "2g", 0, 0, 0.251], ["O", "2h", 0.5, 0.5, 0.2842], ["O", "4i", 0, 0.5, 0.2527], ["O", "4l", 0.2496, 0, 0], ["O", "4m", 0.2514, 0, 0.5], ["O", "4n", 0.2439, 0.5, 0], ["O", "4o", 0.2592, 0.5, 0.5], ["O", "8r", 0.2507, 0.2507, 0.2502]]}}, "values": {"formation_energy_eV_per_atom": -2.978, "energy_above_hull_meV_per_atom": 33, "band_gap_eV": 1.79, "density_g_per_cm3": 3.71, "volume_Å3_per_atom": 9.28, "magnetic_order": "ferromagnetic", "kind_of_order_is_decided_in_this_method": false, "net_moment_μB_per_formula_unit": 1.0, "dimensions_of_bonding": 3, "is_polar": false, "nearest_neighbours_Å": {"Al–O": 1.82, "Mg–O": 2.05, "Ni–O": 2.14}, "neighbours": {"Mg1, Mg2, Mg3, Mg4, Mg5, Mg6, Mg7 and Mg8": "6 O at 2.05 to 2.17 Å [MgO₆ octahedron, angles 80 to 101°]", "Ni": "6 O (4 at 2.14 and 2 at 2.41 Å) [NiO₆ octahedron, uneven bonds]", "Al": "6 O (2 at 1.82 and 4 at 2.02 Å) [AlO₆ octahedron, uneven bonds]", "O1, O3, O4, O5 and O8": "6 Mg at 2.08 to 2.14 Å", "O2": "1 Al at 1.82 Å, 4 Mg at 2.10 Å and 1 Ni at 2.41 Å", "O6": "5 Mg (1 at 2.05, 2 at 2.08 and 2 at 2.09 Å) and 1 Ni at 2.14 Å", "O7": "1 Al at 2.02 Å and 5 Mg (2 at 2.10, 2 at 2.14 and 1 at 2.17 Å)"}, "shortest_distances_of_other_pairs_Å": {"Mg–Mg": 2.93, "Mg–Ni": 2.94, "Mg–Al": 2.96}, "lowest_mixture_of_other_formulas": [{"formula": "MgO", "space_group": "Fm-3m", "share_of_atoms": 0.875, "formation_energy_eV_per_atom": -3.047, "structure_is_from": "the Materials Project"}, {"formula": "Mg3NiO4", "space_group": "Pm-3m", "share_of_atoms": 0.062, "formation_energy_eV_per_atom": -2.607, "structure_is_from": "the Materials Project"}, {"formula": "MgAl2O4", "space_group": "Fd-3m", "share_of_atoms": 0.055, "formation_energy_eV_per_atom": -3.339, "structure_is_from": "the Materials Project"}, {"formula": "Ni", "share_of_atoms": 0.008}], "energy_above_that_mixture_meV_per_atom": 33}, "notes_on_the_results": {"notes": ["Through its 6 O, each Mg shares edges with 10 to 12 Mg, 0 to 1 Ni and 0 to 1 Al, and corners with 4 to 6 Mg (Mg–O–Mg 162 to 180°), 0 to 2 Ni and 0 to 2 Al. Through its 6 O, Ni shares edges with 12 Mg, and corners with 4 Mg and 2 Al. Through its 6 O, Al shares edges with 12 Mg, and corners with 4 Mg and 2 Ni.", "No other structure of this formula was found to lie lower.", "The lowest calculated mixture of competing phases rests on the fitted energy of Ni, with which that metal's compounds are usually off by 0.1 eV for each of its atoms, and seldom by over 0.3. Alloys and other metal-rich compounds of Ni are left out in r²SCAN+U, and one of them might lower the mixture.", "The magnetic order is undecided, since the lowest states are too close to rank with confidence. The spins lie 8.4 Å or more apart and hardly couple, so they would be paramagnetic at all but the lowest temperatures.", "Occupations of the d shells' natural orbitals, out of 1 for each spin, with U = 2.4 eV on Ni: Ni, majority 1.00, 0.99, 0.98 × 3 and minority 0.99, 0.98 × 2, 0.96, 0.08.", "The electrons with a U may settle in several states, and this is the lowest that a search found in this cell.", "Whether the band gap is direct is left open, since the calculated cell is nearly 32 copies of a smaller one, whose bands it folds together."]}, "run_times": {"relaxation_and_ground_state": ["The learned potential PET-OMat, first guess at the structure, which DFT may not use (64 atoms): 10 s on 4 vCPUs (AMD EPYC).", "r²SCAN+U single point, 20 runs (spin-polarised): from 10 s (64 atoms, 3×3×3 k-mesh) to 3.0 min (128 atoms, 4×4×4 k-mesh) on 16 vCPUs, summing to 12 min.", "r²SCAN+U single point (64 atoms, 3×3×3 k-mesh, light settings): 42 s on 4 vCPUs (Intel Xeon).", "r²SCAN+U search for the lowest filling of the orbitals (64 atoms, 4 k-points, spin-polarised, light settings): 66 s on 16 vCPUs (AMD EPYC).", "r²SCAN+U search for the lowest filling of the orbitals (64 atoms, 4 k-points, spin-polarised, light settings): 93 s on 4 vCPUs (Intel Xeon).", "r²SCAN+U relaxation (64 atoms, 3×3×3 k-mesh, spin-polarised, 5 steps): 33 s on 16 vCPUs (AMD EPYC).", "r²SCAN+U single point with band energies, 2 runs (64 atoms, 128 k-points, spin-polarised): 62 s (bands at 28 k-points) and 68 s (bands at 52 k-points) on 16 vCPUs (AMD EPYC).", "Together these used 4.5 vCPU-hours."]}}